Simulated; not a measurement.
{"formula": "Er3Ir3Ga8", "space_group": "Immm", "property": "optical response and colour of a metal", "method": {"name": "r²SCAN", "program": "our DFT code", "known_error": "In our tests on 21 metals, its reflectance near 633 nm missed the measured one by 4 percentage points in the median, but by 19 to 28 in copper, TiN and AuAl₂, and in an earlier test by 38 in VN."}, "notes": ["The spectrum is that of independent particles, without local fields or spin–orbit coupling. The free electrons' damping isn't calculated, but taken as 0.1 eV. The transitions between bands are smeared by 0.1 eV, and their lifetimes, which would smooth peaks and dips, are left out.", "A reflectance is a flat surface's at normal incidence, and the colour is that of its mirror reflection in daylight. They and ε are means over polarisations. The film is free-standing and has that mean ε, and the sunlight is AM1.5G. The sphere is far smaller than the wavelength, and a value for a range is a mean over photon energy.", "The 4f electrons of Er are held in the core, so every transition from or to them is missing.", "The lowest plasmon is taken as the first energy at which ε₁ rises through zero with an ε₂ under 2, or under 5 if that zero is sharp. The strongest peak of energy loss can lie far higher. Over 8 eV ε₁ often grazes zero, so the plasmon can be many eV wide, and another zero could have counted. Its energy hasn't been tested against measurement.", "The remaining notes are on the crystal's structure and ground state.", "Er is calculated as trivalent, with its 4f electrons held in the core, so their moment and levels are left out. Its PAW file is pslibrary's, regenerated with an added f projector that was set by agreement with VASP.", "The ground state's values with spin–orbit coupling are our DFT code's without it, plus the changes that VASP finds in r²SCAN, since our DFT code can't add it with our PAW files that hold 4f electrons in the core."], "values": {"unscreened_plasma_energy_of_free_electrons_eV": 3.02, "least_unscreened_plasma_energy_over_polarisations_eV": 2.26, "polarisation_of_plasmon_and_onset": "along a", "lowest_plasmon_eV": 14.92, "interband_onset_eV": null, "reflectance_percent": {"450 nm": 48, "550 nm": 51, "633 nm": 49, "650 nm": 49}, "permittivity_at_633_nm": {"ε1": 6.9, "ε2": 20}, "interband_ε2": {"0.5 eV": 58, "0.75 eV": 33, "1 eV": 34, "1.25 eV": 26, "1.5 eV": 19, "2 eV": 20, "3 eV": 18, "5 eV": 9.6}, "colour_CIELAB": {"L*": 76, "a*": -1, "b*": 2, "C*": 3}, "sunlight_absorbed_by_an_opaque_piece_percent": 46, "daylight_through_a_10_nm_film_percent": 23, "width_of_hyperbolic_range_eV": 0.0, "absorption_of_a_small_sphere_in_water_um2_per_um3": {"400 to 700 nm": 12, "700 to 1350 nm": 5.7}, "mean_interband_ε2_from_800_to_2500_nm": 31}, "structure": {"cell": {"a": 4.147, "b": 9.72, "c": 12.242}, "sites": [["Er", "2a", 0, 0, 0], ["Er", "4i", 0, 0, 0.3321], ["Ir", "2d", 0.5, 0, 0.5], ["Ir", "4h", 0, 0.2226, 0.5], ["Ga", "8l", 0, 0.2843, 0.1236], ["Ga", "8l", 0, 0.3709, 0.3292]], "relaxed_in": "r²SCAN", "starting_structure": "a calculated one from the Materials Project"}, "ground_state": {"method": "r²SCAN", "program": "our DFT code", "energy_above_hull_meV_per_atom": 62, "magnetic_order_without_4f_moments": "none"}, "notes_on_the_results": {"notes": ["The free electrons' plasma energy is 3.02 eV (3.3 along a, 3.3 along b and 2.3 along c). The plasmon is given for light polarised along a, where the crystal conducts best. That polarisation's ε₁ first rises through zero at 0.74 eV, but with an ε₂ of 25 that is too damped to count as a plasmon. The lowest zero that is sharp, or has little loss, is the plasmon at 14.92 eV.", "For light polarised along a, the ε₂ of the transitions between bands is already over 1 at 0.3 eV, the lowest energy that is looked at, so no onset is given. A clear window, in which it stays under 1 just above the plasmon, is looked for only where the plasmon lies under 5 eV.", "At 633 nm, depending on the polarisation, it reflects 52% along a, 47% along b and 48% along c, a contrast of 5 points.", "The absorption of a small sphere of it in water has no strong, clear peak between 0.5 and 5 eV, but rises to 55 μm² per μm³ by 5 eV. The sphere's plasmon needs ε₁ near −3.5 and a small ε₂.", "From 0.46 eV to 1.70 eV, ε₁ is negative for one polarisation and positive for another, and that is the widest of several such stretches. But to count as hyperbolic it has to be larger in size than ε₂ in both, and no such range is 0.05 eV wide. Within that stretch it comes nearest at 0.72 eV, where ε is −2.0 + 25i along a, −35 + 44i along b and 19 + 39i along c."]}, "run_times": {"this_property": ["Our DFT code, r²SCAN single point with independent-particle optics (14 atoms, 288 k-points, 144-point k-mesh for the optics, 199 bands, k·p interpolation between the k-points): 3.5 min on 4 vCPUs (AMD EPYC)."]}}